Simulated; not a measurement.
{"formula": "Sn4TeSeS2", "space_group": "P2/m", "property": "lattice thermal conductivity", "of": {"temperature_K": 300}, "method": {"name": "harmonic phonons by finite displacements in r²SCAN+rVV10", "program": "Our DFT code for the forces and phonopy 4.13 for the interpolation, with our own scripts for the force constants and sums", "known_error": "In our tests of r²SCAN, 11 of 136 crystals with a measured structure had an imaginary mode, and in 7 crystals whose lowest mode was at 20i to 73i cm⁻¹, VASP's lay within 9 cm⁻¹ of it."}, "notes": ["The electrons are smeared by 0.15 eV, which weakens any anomaly that comes from the Fermi surface.", "In a metal an imaginary mode can depend on the functional: in our test on a compound without moments, one of about 70i cm⁻¹ in r²SCAN was a real 75 in PBEsol.", "The k-points can move a metal's low modes far: in our tests a denser mesh raised one by half in one metal, and made a large imaginary one real in another.", "Wavevectors q are in the reciprocal axes of the conventional cell.", "The values leave out spin–orbit coupling."], "caution": "Some of these results are doubtful; see the notes after them.", "values": {"conductivity_W_per_m_K": null}, "structure": {"cell": {"a": 7.295, "b": 4.231, "c": 7.322, "beta": 109.61}, "sites": [["Sn", "2m", 0.2652, 0, 0.7481], ["Sn", "2n", 0.2713, 0.5, 0.264], ["Te", "1a", 0, 0, 0], ["Se", "1f", 0, 0.5, 0.5], ["S", "1e", 0.5, 0.5, 0], ["S", "1g", 0.5, 0, 0.5]], "relaxed_in": "r²SCAN+rVV10", "starting_structure": "a calculated one from the Alexandria database"}, "ground_state": {"method": "r²SCAN+rVV10", "program": "our DFT code", "energy_above_hull_meV_per_atom": 79, "magnetic_order": "none"}, "notes_on_the_results": {"notes": ["No conductivity was calculated, since the Boltzmann equation needs every phonon to be real.", "The imaginary modes weren't calculated again with more k-points, although too few can make one where the bands are steep.", "There are imaginary modes at 4 of the 8 wavevectors that were calculated. The lowest calculated mode is 80i cm⁻¹ at q = (0, 1/2, 0). It has 37% of its kinetic energy on S, 36% on Se and 27% on Sn. S moves furthest. So the crystal, as calculated, would distort at 0 K, unless zero-point motion prevents it. Heat can make such a structure stable, which harmonic phonons can't show."]}, "run_times": {"this_property": ["Our DFT code, r²SCAN+rVV10 single point, 77 runs: from 7 s (8 atoms, 432 k-points) to 79 s (16 atoms, 216 k-points) on 16 vCPUs, summing to 44 min.", "phonopy, phonon spectrum and thermal properties from given force constants (8 atoms): 2 s on 4 vCPUs (Intel Xeon).", "phonopy, phonon density of states from given force constants (8 atoms): 2 s on 4 vCPUs (Intel Xeon).", "Together these used 12 vCPU-hours."]}}